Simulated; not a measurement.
{"material": "amorphous Sb₁₅Se₅₄S₃₁", "family": "selector and phase-change alloys", "design": {"base": "Se", "second": "Sb", "second_percent": 15, "third": "S", "third_percent": 31, "fourth": null, "fourth_percent": 0}, "nominal_atomic_percent": {"S": 31.0, "Sb": 15.0, "Se": 54.0}, "method": "One cell of this glass. A learned potential (a NEP) made a melt of about 100 atoms at 1400 K. The DFT code then cooled it on r²SCAN+rVV10's own forces, from 1200 to 300 K at 14 K/ps under 0.3 GPa, at Γ, with large-core PAW datasets, a cutoff of 300 eV, a smearing of 0.15 eV, steps of 7 fs and a loose convergence of the electrons. It then relaxed the atoms and the volume at 0 K, with its usual datasets. One cell's values scatter about the glass's. The load was chosen to bring six trial glasses near their measured densities when a learned potential cooled them. So fast a quench leaves more disorder than a real glass has, and the composition may really crystallise or unmix. The DFT code calculated the cells in r²SCAN+rVV10 at Γ, without spin. A cell counts as relaxed if no force is over 0.15 eV/Å. A learned potential proposes how the ions follow a strain or a field, and directions in which it slides are pinned. That can leave one cell's modulus a fifth too high. The moduli are Voigt's averages, an upper bound. Neighbours are counted within 0.4 Å of the sum of their covalent radii but not across four-membered rings, and their means are over the atoms. The mean bond length averages each kind of bond's median. The formation energy is from the elements' crystals, in the same build and at the same cutoff but on their own k-meshes, with no correction. The electrons' responses are plain r²SCAN's. ε∞ and the Born charges are by perturbation theory, on a shifted 2×2×2 mesh. The spectrum is the DFT code's, of independent electrons on a 2×2×2 mesh, with the empty bands raised by HSE06's shift. Tauc's line is fitted where α is 100,000 to 400,000 per cm. The index is at 1550 nm, from that spectrum alone. The index leaves out the defects' absorption, below the Tauc gap or under 0.25 eV in r²SCAN. From that cut up to the foot of the range of Tauc's fit, or to 0.2 eV above the cut if that is higher, ε₂ is capped by a curve of Tauc's form, (1 − cut/E)², which is scaled to meet the spectrum there, so that ε₂ falls to zero with no step. That shape is a choice. The cut, and the share of ε₂ that the cap keeps, are the whole glass's. A nearly gapless cell's index can be a fifth from the others'. In plain r²SCAN this cell's gap is 1.51 eV at Γ, but 1.40 eV on the spectrum's mesh, so a gap at Γ overstates its band gap.", "check_against_measurements": "None of these values has been checked against measurements.", "atoms_in_the_cell": {"S": 31, "Sb": 16, "Se": 55}, "density_g_per_cm3": 3.943, "youngs_modulus_gpa": null, "mean_coordination": 2.216, "mean_bond_length_angstrom": 2.396, "formation_energy_ev_per_atom": -0.018, "static_dielectric_constant": 9.489, "refractive_index": 2.578, "tauc_gap_ev": null, "bulk_modulus_gpa": null, "shear_modulus_gpa": null, "electronic_dielectric_constant": 6.879, "hse06_gap_between_levels_at_gamma_ev": 2.061, "failures": [], "structure_relaxed_by_dft": {"cubic_cell_side_angstrom": 14.531, "positions_angstrom": {"S": [[6.562, 2.059, 4.668], [1.103, 12.42, 11.319], [5.76, 11.983, 10.912], [0.583, 14.22, 14.257], [1.511, 9.024, 2.378], [9.993, 0.671, 6.478], [0.539, 5.68, 1.677], [2.259, 11.189, 6.209], [10.633, 2.454, 2.277], [3.545, 9.802, 12.051], [8.503, 4.828, 4.538], [3.363, 6.074, 10.744], [0.016, 10.661, 11.461], [2.152, 1.799, 11.587], [10.989, 9.83, 1.714], [4.642, 13.461, 3.14], [10.221, 4.05, 0.975], [7.049, 2.283, 6.652], [0.141, 13.802, 7.072], [9.283, 5.433, 12.015], [3.039, 7.166, 14.059], [10.26, 8.101, 5.857], [11.635, 2.622, 8.887], [12.006, 5.353, 5.856], [7.885, 7.381, 1.959], [13.412, 10.221, 6.391], [12.515, 12.096, 14.099], [1.831, 13.033, 13.138], [5.487, 8.524, 9.598], [10.928, 7.172, 9.435], [10.616, 12.002, 5.458]], "Sb": [[10.455, 6.282, 4.191], [6.902, 13.72, 9.663], [8.801, 4.11, 6.84], [4.243, 0.932, 12.554], [0.433, 11.437, 7.838], [0.805, 2.139, 13.575], [8.665, 10.738, 2.005], [7.737, 9.282, 7.964], [1.843, 5.581, 12.605], [2.476, 14.421, 6.751], [4.214, 10.609, 9.533], [0.625, 5.375, 4.15], [13.841, 1.949, 9.755], [4.765, 7.611, 12.048], [1.331, 9.228, 13.134], [3.706, 3.372, 5.886]], "Se": [[12.029, 12.859, 12.121], [3.528, 1.286, 0.651], [5.368, 2.599, 1.322], [0.552, 5.148, 7.75], [0.086, 7.372, 11.87], [6.5, 13.091, 7.15], [1.555, 8.485, 8.529], [8.022, 14.392, 0.389], [4.824, 0.909, 9.481], [6.648, 13.083, 3.88], [7.822, 2.804, 9.997], [5.784, 7.741, 2.617], [9.552, 10.254, 10.824], [5.71, 10.887, 7.097], [11.537, 9.175, 10.222], [7.767, 10.224, 14.15], [5.523, 3.242, 12.696], [14.241, 7.334, 7.616], [9.067, 3.275, 11.946], [5.816, 4.038, 10.511], [2.829, 9.031, 6.639], [13.126, 6.63, 1.315], [14.428, 4.475, 9.948], [4.565, 4.776, 0.791], [3.248, 10.078, 3.192], [1.847, 2.352, 7.358], [11.542, 10.046, 14.148], [13.024, 3.919, 4.453], [9.631, 13.13, 1.513], [13.875, 11.757, 3.177], [7.183, 5.874, 7.957], [0.255, 10.578, 1.393], [4.507, 5.758, 2.944], [4.406, 12.764, 1.044], [5.75, 6.492, 6.215], [13.103, 2.402, 12.21], [0.007, 0.652, 4.124], [8.029, 7.846, 14.35], [7.869, 0.594, 3.634], [12.114, 1.186, 1.302], [2.36, 3.555, 3.642], [11.288, 5.79, 11.082], [10.571, 0.689, 8.62], [14.175, 1.985, 2.187], [8.355, 9.143, 5.383], [4.787, 10.431, 1.43], [8.361, 13.718, 12.691], [8.933, 11.489, 8.885], [12.038, 4.89, 0.104], [3.139, 13.83, 9.207], [3.624, 5.733, 6.965], [10.507, 0.125, 12.313], [11.447, 14.036, 5.292], [1.143, 13.291, 3.45], [11.508, 11.021, 7.244]]}}, "notes_on_the_results": {"why_null": "Values of tauc_gap_ev that aren't known to be sound are left out. Values of youngs_modulus_gpa, bulk_modulus_gpa and shear_modulus_gpa that aren't known to be sound are left out."}, "run_times": ["melt and quench on a learned NEP in LAMMPS, and an anneal on PET-MAD-S 1.6, of which only 4 hot melts are used here, 6 runs (96 to 102 atoms): 1,268 to 1,361 s each on 4 vCPUs (AMD EPYC).", "r²SCAN+rVV10 dynamics in the DFT code, for one of a quench's four stages, 16 runs (96 to 102 atoms): 260 to 462 s each on one H100.", "r²SCAN+rVV10 relaxation, 4 runs (96 to 102 atoms): 148 to 284 s each on 8 vCPUs (AMD EPYC).", "r²SCAN optical spectrum and HSE06 levels in the DFT code, 4 runs (96 to 102 atoms): 200 to 488 s each on 16 vCPUs (Intel Xeon).", "r²SCAN+rVV10 elastic constants in the DFT code, with the ions' moves proposed by the learned potential PET-MAD-S 1.6, 4 runs (96 to 102 atoms): 234 to 353 s each on 16 vCPUs (AMD EPYC, Intel Xeon).", "r²SCAN response to a field in the DFT code, 4 runs (96 to 102 atoms): 17 to 20 s each on one H100.", "r²SCAN+rVV10 force constants in the DFT code, along moves proposed by the learned potential PET-MAD-S 1.6, 4 runs (96 to 102 atoms): 135 to 274 s each on 16 vCPUs (AMD EPYC, Intel Xeon)."]}